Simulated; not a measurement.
{"formula": "C16H13ClO2", "space_group": "P2_1", "property": "orbital make-up of the electronic states", "method": {"name": "r²SCAN+rVV10, with Löwdin's projections of the states", "program": "our DFT code", "known_error": "In our tests on 61 crystals, our DFT code and VASP agreed within 0.05 eV on a centre and 1 point on a share nine times in ten, but another choice of orbitals often changes a share by 10 to 60% of itself, and typically moves a centre by 0.1 eV, or by 0.3 for an early metal's d and 0.7 for a metal's p."}, "notes": ["Our DFT code projects the states on free atoms' orbitals, made orthogonal by Löwdin's method, and our own script averages over energy, so counts and shares are approximate.", "A shell's centre is the mean energy of the middle 80% of its filled states, over all its element's atoms, and its marks are the means around their 10% and 90% points. Its count includes its share of the bonds, so a formally empty shell has one too.", "What a shell has below the lowest energy that is counted, as in the 2s bands of N, O and F, is left out, so its count can be short.", "Energies are from the valence-band top, and states are counted down to −12 eV. A shell may have gaps between its marks, so its centre is a mean and needn't be a level. Weight in a distant band can pull a mark far out, and the centre too.", "The shares of the highest filled and the lowest empty state are means over any states that are degenerate with them. Those within 0.3 eV can differ, since a flatter band nearby can outweigh that state.", "The rest of the states lies in shells that aren't named, such as most elements' outer s, or in no orbital, as between the atoms.", "The remaining notes are on the crystal's structure and ground state.", "In a crystal of molecules, the gap in r²SCAN+rVV10 was typically 35 to 45% narrower than by G₀W₀ in our tests."], "structure": {"cell": {"a": 10.246, "b": 3.765, "c": 16.68, "beta": 107.15}, "sites": [["C", "2a", 0.0057, 0.0103, 0.2502], ["C", "2a", 0.1087, 1, 0.4063], ["C", "2a", 0.1159, 0.3663, 0.7537], ["C", "2a", 0.114, 0.0968, 0.3261], ["C", "2a", 0.1312, 0.5619, 0.0683], ["C", "2a", 0.2153, 0.2716, 0.8346], ["C", "2a", 0.2186, 0.0763, 0.4752], ["C", "2a", 0.2305, 0.271, 0.3184], ["C", "2a", 0.3348, 0.2488, 0.4681], ["C", "2a", 0.3395, 0.3446, 0.3886], ["C", "2a", 0.3592, 0.2257, 0.8367], ["C", "2a", 0.3613, 0.6917, 0.1461], ["C", "2a", 0.4104, 0.3483, 0.7724], ["C", "2a", 0.4106, 0.5551, 0.0826], ["C", "2a", 0.4509, 0.0756, 0.9079], ["C", "2a", 0.4519, 0.8315, 0.2192], ["H", "2a", 0.027, 0.0673, 0.1913], ["H", "2a", 0.0219, 0.8583, 0.415], ["H", "2a", 0.0314, 0.6076, 0.0772], ["H", "2a", 0.1435, 0.3144, 0.6969], ["H", "2a", 0.1395, 0.6965, 0.012], ["H", "2a", 0.1488, 0.2785, 0.0626], ["H", "2a", 0.234, 0.3497, 0.2566], ["H", "2a", 0.3434, 0.4695, 0.7165], ["H", "2a", 0.3419, 0.4386, 0.0265], ["H", "2a", 0.4185, 0.3091, 0.5235], ["H", "2a", 0.4292, 0.4776, 0.3812], ["H", "2a", 0.4111, 0.9752, 0.9569], ["H", "2a", 0.4111, 0.9346, 0.2675], ["O", "2a", 0.1795, 0.234, 0.8986], ["O", "2a", 0.2278, 0.7025, 0.1421], ["Cl", "2a", 0.2139, 0.9402, 0.5742]], "relaxed_in": "r²SCAN+rVV10", "starting_structure": "a measured one from the Crystallography Open Database"}, "values": {"filled_shells": {"C 2p": {"electrons_per_atom": 2.8, "centre_eV": -5.07, "lower_mark_eV": -9.5, "upper_mark_eV": -1.2}, "H 1s": {"electrons_per_atom": 0.7, "centre_eV": -5.91, "lower_mark_eV": -9.8, "upper_mark_eV": -3.2}, "O 2p": {"electrons_per_atom": 4.4, "centre_eV": -3.83, "lower_mark_eV": -7.5, "upper_mark_eV": -0.6}, "Cl 3p": {"electrons_per_atom": 5.1, "centre_eV": -3.77, "lower_mark_eV": -6.9, "upper_mark_eV": -2.0}}, "shares_within_0.3_eV_of_the_valence_band_top_percent": {"C 2p": 71, "O 2p": 26, "H 1s": 3, "the rest": 1}, "shares_within_0.3_eV_of_the_conduction_band_bottom_percent": {"C 2p": 82, "O 2p": 14, "H 1s": 1, "the rest": 3}, "shares_of_the_highest_filled_state_percent": {"C 2p": 71, "O 2p": 26, "H 1s": 3, "the rest": 1}, "shares_of_the_lowest_empty_state_percent": {"C 2p": 80, "O 2p": 14, "H 1s": 1, "the rest": 4}}, "ground_state": {"method": "r²SCAN+rVV10", "program": "our DFT code", "energy_above_hull_meV_per_atom": 221, "magnetic_order": "none"}, "notes_on_the_results": {"notes": ["The remaining notes are on the crystal's structure and ground state.", "Its volume ends 5% smaller than in the measured structure from which it began. The calculation leaves out thermal and zero-point expansion."]}, "run_times": {"this_property": ["Our DFT code, r²SCAN+rVV10 single point with density of states (64 atoms, 63 k-points, 360-point k-mesh for the density of states): 4.8 min on 16 vCPUs (Intel Xeon)."]}}